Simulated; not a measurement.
{"formula": "CsCaIrCl6", "space_group": "P312", "property": "Mössbauer parameters", "of": {"nucleus": "193Ir"}, "method": {"name": "r²SCAN+rVV10", "program": "dft", "known_error": "These runs use's own PAW data, which differ from the ground state's."}, "notes": ["Spin–orbit coupling is left out, which can move the gradients at and beside Ir. In our tests it moved some heavy elements' by next to nothing, and Bi's in Bi₂Se₃ by over half.", "The remaining notes are on the crystal's structure and ground state.", "In our tests on compounds of Rh, Ir, Pd, Pt or Au with oxygen or a halogen, the gap in r²SCAN+rVV10 was typically 30 to 50% narrower than HSE06's, which may itself be too wide.", "With spin–orbit coupling a gap in r²SCAN+rVV10 is usually too narrow, so it needn't be nearer the real one than the gap without."], "structure": {"cell": {"a": 6.564, "c": 7.731}, "sites": [["Cs", "1a", 0, 0, 0], ["Ca", "1d", "1/3", "2/3", 0.5], ["Ir", "1f", "2/3", "1/3", 0.5], ["Cl", "6l", 0.3793, 0.0415, 0.6816]], "relaxed_in": "r²SCAN+rVV10", "starting_structure": "a calculated one from the Alexandria database"}, "values": {"sites": {"Ir": {"isomer_shift_mm_per_s": -2.08, "quadrupole_splitting_mm_per_s": 0.06, "Vzz_1e21_V_per_m2": 0.4, "asymmetry": 0, "Vzz_axis": "along c"}}}, "ground_state": {"method": "r²SCAN+rVV10", "program": "dft", "energy_above_hull_meV_per_atom": 65, "magnetic_order": "none"}, "notes_on_the_results": {"notes": ["The parameters are for atoms at rest. Velocities are for the γ ray of 73 keV. The splitting has the sign of eQVzz, for the ground level's tabulated quadrupole moment Q of +751 mb (Stone, IAEA, INDC(NDS)-0833, 2021).", "By Löwdin's projections in the DFT code, Ir's d orbitals hold 7.64 electrons, and dxy + dx²−y² − (dxz + dyz)/2 − dz² is +0.05, with z along the axis of Vzz. These counts move charge from anions to cations, so they compare only between sites with like neighbours, and to about 0.03 electron. A positive imbalance makes Vzz more positive, but uneven p orbitals, which aren't counted, often outweigh it.", "The isomer shift is against Ir metal, from the density at the nucleus by a straight line that is fitted to the measured shifts of 7 sites. So few sites make the known error itself unsure, and five of them are complex ions, which we calculated in salts of our own choice."]}, "run_times": {"this_property": ["r²SCAN+rVV10 single point with electric field gradients (9 atoms, 150 k-points): 11 s on 4 vCPUs (Intel Xeon).", "r²SCAN+rVV10 single point (9 atoms, 150 k-points): 35 s on 4 vCPUs (Intel Xeon).", "Together these used 3.1 vCPU-minutes."]}}